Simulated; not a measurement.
{"formula": "Dy3Ga5O12", "space_group": "Ia-3d", "property": "formation and cohesive energy", "units": {"formation energy": "eV per atom"}, "notes": ["The measured volume is a single paper's, mostly at room temperature, and other papers' can differ from it by 1 or 2%.", "These energies are for 0 K, without zero-point motion, and without spin–orbit coupling unless their method names it.", "The starting structure is a measured one from the Crystallography Open Database, with 80 atoms in the primitive cell.", "Our PAW files hold the 4f electrons of Dy in the core, as those of a trivalent ion, so its 4f moments and levels are left out unless a method treats that shell by name.", "A method without structure_from relaxed the crystal itself. Its time sums all of its runs on this crystal, with any search of magnetic orders. A method with structure_from starts from that ground state, whose runs its time leaves out, and so does one with relaxed_again_from, which then relaxes the crystal by its own method. Runs on elements and free atoms, which many crystals share, are mostly left out too. Machines differ, so like runs' times can differ severalfold. K-points are counted before symmetry."], "calculated": {"the local density approximation": [{"method": "LDA", "program": "dft", "notes": ["Its PAW files were made for PBE, and in tests two programs' LDA formation energies typically differed by 0.01 eV per atom, and by 0.02 in oxides."], "values": {"formation energy": -2.911}, "volume_above_measured_percent": -4.4, "vCPU_hours": 1.2, "longest_run": "LDA single point with band energies (80 atoms, 3×3×3 k-mesh, bands at 8 k-points): 63 s on 16 vCPUs (Intel Xeon)"}], "GGAs": [{"method": "BLYP", "program": "dft", "values": {"formation energy": -2.589}, "volume_above_measured_percent": 5.7, "vCPU_hours": 1.1, "longest_run": "BLYP relaxation (80 atoms, 3×3×3 k-mesh, 6 steps): 2.4 min on 16 vCPUs (Intel Xeon)"}, {"method": "PBE", "program": "dft", "values": {"formation energy": -2.531}, "volume_above_measured_percent": 2.6, "vCPU_hours": 0.8, "longest_run": "PBE relaxation (80 atoms, 3×3×3 k-mesh, 5 steps): 63 s on 16 vCPUs (AMD EPYC)"}, {"method": "PBEsol", "program": "dft", "values": {"formation energy": -2.642}, "volume_above_measured_percent": -1.3, "vCPU_hours": 1.0, "longest_run": "PBEsol relaxation (80 atoms, 3×3×3 k-mesh, 4 steps): 79 s on 16 vCPUs (Intel Xeon)"}, {"method": "revPBE", "program": "dft", "values": {"formation energy": -2.374}, "volume_above_measured_percent": 4.7, "vCPU_hours": 1.1, "longest_run": "revPBE single point (80 atoms, 3×3×3 k-mesh, spin-polarised): 55 s on 16 vCPUs (AMD EPYC)"}, {"method": "RPBE", "program": "dft", "values": {"formation energy": -2.359}, "volume_above_measured_percent": 5.5, "vCPU_hours": 1.0, "longest_run": "RPBE single point (80 atoms, 3×3×3 k-mesh, spin-polarised): 71 s on 16 vCPUs (Intel Xeon)"}], "GGAs with dispersion forces": [{"method": "PBE+D3", "program": "dft", "values": {"formation energy": -2.617}, "volume_above_measured_percent": 0.6, "vCPU_hours": 0.88, "longest_run": "PBE+D3 relaxation (80 atoms, 3×3×3 k-mesh, 5 steps): 57 s on 16 vCPUs (AMD EPYC)"}, {"method": "revPBE+D3", "program": "dft", "values": {"formation energy": -2.545}, "volume_above_measured_percent": 0.8, "vCPU_hours": 0.83, "longest_run": "revPBE+D3 single point (80 atoms, 3×3×3 k-mesh, spin-polarised): 60 s on 16 vCPUs (Intel Xeon)"}], "meta-GGAs": [{"method": "r²SCAN", "program": "dft", "values": {}, "volume_above_measured_percent": -0.9, "vCPU_hours": 0.57, "longest_run": "r²SCAN single point with band energies (80 atoms, 3×3×3 k-mesh, bands at 8 k-points): 36 s on 16 vCPUs (Intel Xeon)"}, {"method": "r²SCAN+D3", "program": "dft", "values": {"formation energy": -2.881}, "volume_above_measured_percent": -1.8, "vCPU_hours": 0.39, "longest_run": "r²SCAN+D3 single point (80 atoms, 3×3×3 k-mesh, spin-polarised): 15 s on 16 vCPUs (AMD EPYC)"}, {"method": "r²SCAN+D4", "program": "dft", "values": {"formation energy": -2.892}, "volume_above_measured_percent": -1.7, "vCPU_hours": 0.53, "longest_run": "r²SCAN+D4 relaxation (80 atoms, 3×3×3 k-mesh, 6 steps): 33 s on 16 vCPUs (Intel Xeon)"}, {"method": "r²SCAN+rVV10", "program": "dft", "values": {}, "volume_above_measured_percent": -1.8, "vCPU_hours": 0.57, "longest_run": "r²SCAN+rVV10 single point with band energies (80 atoms, 3×3×3 k-mesh, bands at 8 k-points): 39 s on 16 vCPUs (AMD EPYC)"}], "hybrid functionals": [{"method": "B3LYP", "program": "dft", "values": {"formation energy": -2.775}, "volume_above_measured_percent": 2.0, "vCPU_hours": 6.6, "longest_run": "B3LYP relaxation (80 atoms, 2×2×2 k-mesh, 5 steps): 9.6 min on 32 vCPUs (AMD EPYC)"}, {"method": "HSE06", "program": "dft", "values": {"formation energy": -2.679}, "volume_above_measured_percent": -0.8, "vCPU_hours": 10, "longest_run": "HSE06 relaxation (80 atoms, 2×2×2 k-mesh, 4 steps): 15 min on 32 vCPUs (Intel Xeon)"}, {"method": "HSE06+D3", "program": "dft", "values": {"formation energy": -2.77}, "volume_above_measured_percent": -3.0, "vCPU_hours": 8.3, "longest_run": "HSE06+D3 relaxation (80 atoms, 2×2×2 k-mesh, 4 steps): 12 min on 32 vCPUs (AMD EPYC)"}, {"method": "HSEsol", "program": "dft", "values": {"formation energy": -2.782}, "volume_above_measured_percent": -3.3, "vCPU_hours": 6.2, "longest_run": "HSEsol relaxation (80 atoms, 2×2×2 k-mesh, 5 steps): 9.1 min on 32 vCPUs (AMD EPYC)"}, {"method": "PBE0", "program": "dft", "values": {}, "volume_above_measured_percent": -0.8, "vCPU_hours": 11, "longest_run": "PBE0 relaxation (80 atoms, 2×2×2 k-mesh, 4 steps): 15 min on 32 vCPUs (Intel Xeon)"}, {"method": "r²SCAN0", "program": "dft", "values": {"formation energy": -2.897}, "volume_above_measured_percent": -2.6, "vCPU_hours": 16, "longest_run": "r²SCAN0 relaxation (80 atoms, 2×2×2 k-mesh, 4 steps): 27 min on 32 vCPUs (Intel Xeon)"}, {"method": "r²SCANh", "program": "dft", "values": {"formation energy": -2.862}, "volume_above_measured_percent": -1.7, "vCPU_hours": 18, "longest_run": "r²SCANh relaxation (80 atoms, 2×2×2 k-mesh, 4 steps): 28 min on 32 vCPUs (AMD EPYC)"}]}}